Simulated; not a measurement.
{"formula": "Ru6AlSi5", "space_group": "Immm", "property": "surface energy and work function", "of": {"face": "(0 0 1)", "termination": "Ru2Si2, with Ru2AlSi at 2.07 Å beneath it as cut"}, "method": {"name": "r²SCAN on a slab", "program": "dft", "known_error": "In our r²SCAN tests, work functions were 0.2 eV too low on average and up to 0.7 (37 faces of 16 crystals), and five elements' mean surface energies within 21% of measurement; compounds' are untested."}, "notes": ["The surface stress is rough: in our test on one face of a metal, it went from 0.8 to 1.9 N/m with the mesh and the thickness.", "The cut breaks 33.2 Ru–Si (2.51 to 2.53 Å) and 16.6 Ru–Ru (2.87 Å) bonds per nm², for the two new faces together.", "The slab is bare and stoichiometric. A learned potential (PET-OMat) chose its cut and starting positions, from which r²SCAN relaxed it. A reconstruction may have been missed, and no other thickness was tried."], "values": {"surface_energy_J_per_m2": 1.93, "work_function_eV": 4.86, "tensile_surface_stress_averaged_over_directions_N_per_m": 4.5, "outer_atoms_move_out_from_slab_middle_A": {"Si": 0.0, "Ru": -0.06}}, "structure": {"cell": {"a": 4.126, "b": 5.841, "c": 12.381}, "sites": [["Ru", "4g", 0, 0.2567, 0], ["Ru", "8l", 0, 0.2466, 0.3308], ["Al", "2b", 0, 0.5, 0.5], ["Si", "2c", 0.5, 0.5, 0], ["Si", "4i", 0, 0, 0.163], ["Si", "4j", 0.5, 0, 0.3325]], "relaxed_in": "r²SCAN", "starting_structure": "a guess, made by putting other elements into another crystal's structure, and relaxing or resizing it with learned potentials", "slab": {"atoms": 24, "thickness_A": 12.4, "surface_cell": {"a": 4.13, "b": 5.84, "gamma": 90.0}}}, "ground_state": {"method": "r²SCAN", "program": "dft", "energy_above_hull_meV_per_atom": 0, "magnetic_order": "none"}, "run_times": {"this_property": ["The learned potential PET-OMat, first guess at the structure, which DFT may not use (12 atoms): 12 s on 4 vCPUs (AMD EPYC).", "The learned potential PET-OMat, screening and relaxations of candidate slabs, 4 runs (at most 112 atoms): from 18 s (1 face) to 4.5 min (15 faces) on 16 vCPUs, summing to 6.2 min.", "r²SCAN relaxation in a fixed cell, 5 runs (cell with vacuum): from 22 s (24 atoms, 63 k-points, 5 steps) to 4.5 min (48 atoms, 30 k-points, 5 steps) on 16 vCPUs (Intel Xeon), summing to 8.0 min.", "r²SCAN single point, 9 runs: from 51 s (12 atoms, 1,600 k-points) to 2.2 min (48 atoms, 56 k-points, cell with vacuum) on 16 vCPUs (Intel Xeon), summing to 11 min.", "Together these used 6.8 vCPU-hours.", "These runs were for 5 cuts of its faces together."]}}